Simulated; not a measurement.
{"formula": "C9H7AgN2", "space_group": "P2_1", "property": "Bader charges", "method": {"name": "r²SCAN+rVV10, with Bader's analysis of the density", "program": "our DFT code", "known_error": "In our tests on over 100 crystals, our DFT code's and VASP's mean charges of an element differed by 0.01 e in the median, and by about 0.3 e at most, in perchlorates, where our DFT code's match a calculation with all the electrons."}, "notes": ["Sites are numbered by element in the order of the structure's list, and are given only where an element's atoms differ by 0.05 e or more.", "A Bader charge is not an oxidation state: in a salt it's usually smaller, and in an alloy it also counts how the atoms share the space.", "Our own script averages the atoms' charges, and gives any maximum of the density on a bond between two like atoms of a non-metal or metalloid to those atoms.", "The remaining notes are on the crystal's structure and ground state.", "The gap in r²SCAN+rVV10 is typically 20 to 30% too narrow, by our tests."], "values": {"mean_charges_e": {"Ag": 0.56, "C": 0.18, "N": -1.28, "H": 0.06}, "charges_of_unlike_sites_e": {"C1": 1.02, "C2": 1.02, "C3": -0.01, "C4": 0.42, "C5": 0.4, "C6": -0.01, "C7": -0.06, "C8": -0.05, "C9": 0.41, "C10": 0.42, "C11": -0.05, "C12": -0.05, "C13": -0.04, "C14": -0.03, "C15": -0.04, "C16": -0.05, "C17": -0.05, "C18": -0.06}, "mean_basin_volumes_Å3": {"Ag": 23.2, "C": 10.6, "N": 12.3, "H": 6.6}}, "structure": {"cell": {"a": 9.782, "b": 6.649, "c": 12.36, "beta": 102.23}, "sites": [["Ag", "2a", 0.0096, -0.0092, 0.3781], ["Ag", "2a", 0.0511, 0.0185, 0.8836], ["C", "2a", 0.013, 0.0152, 0.1258], ["C", "2a", 0.0429, 0.0083, 0.6285], ["C", "2a", 0.1378, 0.543, 0.9105], ["C", "2a", 0.1615, 0.4717, 0.3329], ["C", "2a", 0.1748, 0.4457, 0.445], ["C", "2a", 0.1925, 0.0442, 0.6396], ["C", "2a", 0.2141, 0.6477, 0.8444], ["C", "2a", 0.2097, 0.4721, 0.0135], ["C", "2a", 0.2205, 0.9902, 0.2301], ["C", "2a", 0.2327, 0.9841, 0.1214], ["C", "2a", 0.2621, 0.1852, 0.7159], ["C", "2a", 0.2685, 0.942, 0.5725], ["C", "2a", 0.3563, 0.6834, 0.8811], ["C", "2a", 0.3511, 0.5107, 0.0507], ["C", "2a", 0.4024, 0.2287, 0.7219], ["C", "2a", 0.409, 0.9852, 0.5789], ["C", "2a", 0.4255, 0.6172, 0.9852], ["C", "2a", 0.476, 0.1305, 0.6526], ["N", "2a", 0.0244, 0.5118, 0.2871], ["N", "2a", 0.0454, 0.4695, 0.4689], ["N", "2a", 0.082, 0.01, 0.2323], ["N", "2a", 0.1019, 0.0004, 0.056], ["H", "2a", 0.1612, 0.7026, 0.7637], ["H", "2a", 0.155, 0.3825, 0.0642], ["H", "2a", 0.2049, 0.2647, 0.7689], ["H", "2a", 0.2177, 0.8254, 0.5166], ["H", "2a", 0.2384, 0.4582, 0.2825], ["H", "2a", 0.2657, 0.4117, 0.5086], ["H", "2a", 0.3, 0.9835, 0.3053], ["H", "2a", 0.3243, 0.9696, 0.0865], ["H", "2a", 0.4117, 0.7657, 0.8279], ["H", "2a", 0.4036, 0.4568, 0.1315], ["H", "2a", 0.4538, 0.3408, 0.7803], ["H", "2a", 0.4148, 0.6656, 0.343], ["H", "2a", 0.4667, 0.904, 0.5267], ["H", "2a", 0.4642, 0.1489, -0.0152]], "relaxed_in": "r²SCAN+rVV10", "starting_structure": "a measured one from the Crystallography Open Database"}, "ground_state": {"method": "r²SCAN+rVV10", "program": "our DFT code", "energy_above_hull_meV_per_atom": 214, "magnetic_order": "none"}, "notes_on_the_results": {"notes": ["The basins leave out 3% of the cell, where the density is under 0.001 electrons per bohr³.", "The remaining notes are on the crystal's structure and ground state.", "Its volume ends 9% smaller than in the measured structure from which it began. The calculation leaves out thermal and zero-point expansion."]}, "run_times": {"this_property": ["Our DFT code, r²SCAN+rVV10 single point with Bader charges (76 atoms, 48 k-points): 60 s on 16 vCPUs (AMD EPYC)."]}}